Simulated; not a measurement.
{"formula": "Ru4AuAl5", "space_group": "P4/mmm", "property": "Bader charges", "method": {"name": "r²SCAN, with Bader's analysis of the density", "program": "our DFT code", "known_error": "In our tests on over 100 crystals, our DFT code's and VASP's mean charges of an element differed by 0.01 e in the median, and by about 0.3 e at most, in perchlorates, where our DFT code's match a calculation with all the electrons."}, "notes": ["Sites are numbered by element in the order of the structure's list, and are given only where an element's atoms differ by 0.05 e or more.", "A Bader charge is not an oxidation state: in a salt it's usually smaller, and in an alloy it also counts how the atoms share the space.", "Our own script averages the atoms' charges, and gives any maximum of the density on a bond between two like atoms of a non-metal or metalloid to those atoms.", "Electrons between the atoms, as in an electride, count as an atom's unless the density has a maximum there.", "The values leave out spin–orbit coupling."], "values": {"mean_charges_e": {"Ru": -2.19, "Au": -1.48, "Al": 2.05}, "charges_of_unlike_sites_e": {"Ru1": -2.28, "Ru2": -2.1}, "mean_basin_volumes_Å3": {"Ru": 22.2, "Au": 22.8, "Al": 5.2}}, "structure": {"cell": {"a": 3.04, "c": 14.864}, "sites": [["Ru", "2g", 0, 0, 0.2009], ["Ru", "2g", 0, 0, 0.4008], ["Au", "1a", 0, 0, 0], ["Al", "1d", 0.5, 0.5, 0.5], ["Al", "2h", 0.5, 0.5, 0.1161], ["Al", "2h", 0.5, 0.5, 0.3044]], "relaxed_in": "r²SCAN", "starting_structure": "a calculated one from the Alexandria database"}, "ground_state": {"method": "r²SCAN", "program": "our DFT code", "energy_above_hull_meV_per_atom": 39, "magnetic_order": "none"}, "run_times": {"this_property": ["Our DFT code, r²SCAN single point with Bader charges (10 atoms, 676 k-points): 31 s on 4 vCPUs (AMD EPYC)."]}}